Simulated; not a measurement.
{"formula": "C9H6F3NOS", "space_group": "P2_1", "property": "relaxed structure and formation energy", "method": {"name": "r²SCAN+rVV10", "program": "dft", "known_error": "On molecular and organic crystals with hydrogen in our tests, none with a Hubbard U, it put 14 formation energies 0.1 eV per atom below their measured enthalpies, and made volumes 5% too small, on average. Its competing phases and elements may have used any of our builds. Put on one zero, their energies agreed within 0.13 meV per atom in nine of ten, but about one magnetic run in fifty ended in another state."}, "notes": ["The hull is built from a list of measured and predicted phases of these elements, in the same method. Most of those were relaxed by a learned potential and then loosely by DFT, which in a few left the potential's cell as it was.", "The formation energy leaves out zero-point energy, which matters with so much hydrogen.", "The cohesive energy is relative to free atoms, and not to free molecules.", "An organic compound can lie far above the hull and still keep, since its bonds change only over high barriers.", "The groups are judged by their atoms' distances, and leave out bonds to metals.", "A label such as C1 counts that element's sites, in the structure's order.", "The formation energy is relative to graphite, H₂ molecules, O₂ molecules, N₂ molecules, orthorhombic S₈ and F₂ molecules.", "Our list of phases has no other structure of this formula, so none was compared.", "In a crystal of molecules, the gap in r²SCAN+rVV10 was typically 35 to 45% narrower than by G₀W₀ in our tests."], "structure": {"cell": {"a": 8.86, "b": 5.373, "c": 9.929, "beta": 105.48}, "sites": [["C", "2a", 0.0326, 0, 0.3121], ["C", "2a", 0.1393, 0.5694, 0.9209], ["C", "2a", 0.1554, 0.0168, 0.4505], ["C", "2a", 0.1704, 0.3555, 0.85], ["C", "2a", 0.2312, 0.6321, 0.0534], ["C", "2a", 0.3006, 0.8671, 0.445], ["C", "2a", 0.2943, 0.1987, 0.9149], ["C", "2a", 0.3535, 0.4744, 0.1157], ["C", "2a", 0.3843, 0.2594, 0.0477], ["H", "2a", 0.0818, 0.0674, 0.6153], ["H", "2a", 0.194, 0.2107, 0.4684], ["H", "2a", 0.2076, 0.7981, 0.1061], ["H", "2a", 0.3176, 0.0336, 0.8611], ["H", "2a", 0.4258, 0.5182, 0.2192], ["H", "2a", 0.4802, 0.1384, 0.0994], ["O", "2a", 0.1014, 0.9225, 0.5595], ["N", "2a", 0.0708, 0.3232, 0.7183], ["S", "2a", 0.0209, 0.2229, 0.1835], ["F", "2a", 0.2684, 0.6235, 0.4223], ["F", "2a", 0.3612, 0.9484, 0.3421], ["F", "2a", 0.4131, 0.8864, 0.5653]], "relaxed_in": "r²SCAN+rVV10", "before_relaxation": {"source": "a measured one from the Crystallography Open Database", "space_group": "P2_1", "cell": {"a": 9.212, "b": 5.505, "c": 10.228, "beta": 107.41}, "sites": [["C", "2a", 0.028, 0, 0.3124], ["C", "2a", 0.1394, 0.5575, 0.9186], ["C", "2a", 0.1483, 0.0232, 0.4503], ["C", "2a", 0.1696, 0.3545, 0.8493], ["C", "2a", 0.2287, 0.6127, 0.0521], ["C", "2a", 0.2885, 0.8811, 0.4508], ["C", "2a", 0.2899, 0.2039, 0.9122], ["C", "2a", 0.3475, 0.4583, 0.1122], ["C", "2a", 0.3766, 0.2582, 0.0441], ["H", "2a", 0.082, 0.0359, 0.61], ["H", "2a", 0.189, 0.1979, 0.476], ["H", "2a", 0.201, 0.7629, 0.092], ["H", "2a", 0.311, 0.0749, 0.857], ["H", "2a", 0.407, 0.4809, 0.207], ["H", "2a", 0.45, 0.1519, 0.076], ["O", "2a", 0.0967, 0.9327, 0.5548], ["N", "2a", 0.0716, 0.3274, 0.7164], ["S", "2a", 0.0164, 0.2124, 0.1846], ["F", "2a", 0.264, 0.6423, 0.4323], ["F", "2a", 0.3473, 0.9546, 0.3526], ["F", "2a", 0.3988, 0.9073, 0.5694]]}}, "values": {"formation_energy_eV_per_atom": -0.433, "energy_above_hull_meV_per_atom": 281, "cohesive_energy_eV_per_atom": 5.04, "band_gap_eV": 3.61, "gap_is_direct": true, "least_direct_gap_eV": 3.61, "density_g_per_cm3": 1.7, "volume_Å3_per_atom": 10.85, "magnetic_order": "none", "covalent_groups_of_non_metals_per_formula_unit": {"C9H6F3NOS": 1}, "dimensions_of_bonding": 0, "is_polar": true, "nearest_neighbours_Å": {"H–O": 1.0, "C–H": 1.08, "C–N": 1.3, "C–F": 1.34, "C–C": 1.39, "C–S": 1.73}, "neighbours": {"C1": "1 N at 1.30 Å, 1 C at 1.51 Å (N–C–C 123°) and 1 S at 1.73 Å", "C2": "2 C at 1.39 and 1.41 Å (122° apart) and 1 S at 1.73 Å", "C3": "1 H at 1.10 Å, 1 O at 1.39 Å and 2 C at 1.51 and 1.53 Å", "C4": "1 N at 1.38 Å and 2 C at 1.40 and 1.41 Å", "C5, C7, C8 and C9": "1 H at 1.08 Å and 2 C at 1.39 to 1.40 Å (C–C–C 118 to 121°)", "C6": "3 F (1 at 1.34 and 2 at 1.35 Å) and 1 C at 1.53 Å", "H1": "1 O at 1.00 Å, facing 1 N at 1.73 Å (O–H···N 173°)", "H2, H3, H4, H5 and H6": "1 C at 1.08 to 1.10 Å", "O": "1 H at 1.00 Å and 1 C at 1.39 Å", "N": "2 C at 1.30 and 1.38 Å (111° apart)", "S": "2 C at 1.73 Å (89° apart)", "F1, F2 and F3": "1 C at 1.34 to 1.35 Å"}, "lowest_mixture_of_other_formulas": [{"formula": "C", "share_of_atoms": 0.405}, {"formula": "NH4(HF)3F", "space_group": "R3c", "share_of_atoms": 0.286, "formation_energy_eV_per_atom": -1.365, "structure_is_from": "the Materials Project"}, {"formula": "NH4HF2", "space_group": "Pmna", "share_of_atoms": 0.191, "formation_energy_eV_per_atom": -1.183, "structure_is_from": "the Materials Project"}, {"formula": "CO2", "space_group": "Pa-3", "share_of_atoms": 0.071, "formation_energy_eV_per_atom": -1.384, "structure_is_from": "the Materials Project"}, {"formula": "S", "share_of_atoms": 0.048}], "energy_above_that_mixture_meV_per_atom": 281}, "measured": ["Measured at an unlisted temperature: a = 9.212 Å, b = 5.505 Å, c = 10.228 Å and β = 107.41° (Shishkina et al., Acta Crystallographica E, 2014; COD 2239846). The relaxed volume is 8.0% smaller. In the measured cell, the relaxed fractional coordinates put every atom but H within 0.20 Å of its measured place, and every H within 0.32 Å. A measured place of H is often rough, above all where it was found with X-rays, which hardly see H and put it too near the atom that it is bonded to.", "Measured: volume 11.78 Å³/atom (293 K, diffraction)."], "notes_on_the_results": {"notes": ["DFT reaches this structure both by itself and after a learned potential has taken the relaxation's first steps. No distortion of lower symmetry was looked for, except any that an order of spins or orbitals brings, so the crystal may be unstable against one.", "Its volume ends 8% smaller than in the measured structure from which it began. The calculation leaves out thermal and zero-point expansion.", "The strongest bonds, judged by their lengths, form separate C₉H₆ONSF₃ groups, and the shortest contact between those is H–N at 1.73 Å. Between atoms other than H it is O–N at 2.73 Å.", "No moments survive from a start with parallel spins.", "The band gap is direct, at a point near k = (0.5, 0.48, −0.47). The conduction bands are as low at a point near k = (0.41, 0.43, −0.19), to within 0.01 eV. Here k is in the reciprocal axes of the conventional cell."]}, "run_times": {"relaxation_and_ground_state": ["The learned potential PET-MAD, first guess at the structure, which DFT may not use (42 atoms): 23 s on 4 vCPUs (AMD EPYC).", "r²SCAN+rVV10 single point, 2 runs (42 atoms, 24 k-points, spin-polarised): 15 to 17 s each on 16 vCPUs (AMD EPYC).", "r²SCAN+rVV10 relaxation, 3 runs (42 atoms): from 21 s (96 k-points, 2 steps) to 41 s (24 k-points, 14 steps) on 16 vCPUs (AMD EPYC), summing to 86 s.", "r²SCAN+rVV10 single point with band energies, 5 runs (42 atoms, 24 k-points): from 17 s (bands at 46 k-points) to 28 s (bands at 73 k-points) on 16 vCPUs (AMD EPYC), summing to 1.8 min.", "Together these used 61 vCPU-minutes."]}}